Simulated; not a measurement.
{"step": "AlH3F* → AlH2F* + H*", "face": "IrAl(110)", "about": "Part of a network of reactions for the thermal atomic layer deposition of IrAl on itself. The slab was cut from the crystal at rev-vdW-DF2's lattice (a = 3.006 Å), and is 6.5 Å thick, with its lowest 50% of atoms held and Al and Ir outermost. In rev-vdW-DF2 it had the lowest surface energy, by only 1 to 3%, of 8 endings of 5 low-index faces that aren't polar, each in its smallest cell, at chemical potentials midway between those of the film's equilibria with its two neighbouring solids. In rev-vdW-DF2's tests of this slab with Cl, CO and an adatom, a finer k-mesh than the energies' moved an energy of adsorption by up to 0.04 eV (2.2%), a wider cell (where the site was the same) by 0.02 eV (1.0%), and more held layers by 0.08 eV (4.1%), where the percentages are of those energies' mean size.", "method": "Plane-wave PAW DFT in our DFT code. rev-vdW-DF2 made the structures and vibrations, from starts that learned potentials proposed, and r²SCAN+rVV10, optB88-vdW and RPBE are single points on those structures. optB88-vdW is close kin to rev-vdW-DF2, so their agreement shows little, and RPBE has no dispersion, so it binds large fragments too weakly. A star marks what is adsorbed. Each fragment is alone in its cell on a clean face, where a film that grows is crowded and rough. Energies are electronic, with no zero-point energy unless they say so. The slab is Al32Ir32, with its lowest 32 atoms held, in a cell of 1.02 nm² by 22.5 Å, with a dipole correction. Its k-mesh is 2×2 shifted for structures and 3×3 for energies, which are extrapolated from a Gaussian smearing of 0.2 eV. Each energy had a search for lower electronic states. rev-vdW-DF2's also tested for a magnet, and the other methods have spin only where it found one. Wavenumbers are with the slab held still, so by the reduced mass the stretch of a bond to one of its atoms is too low, by up to about half where that atom is much the lighter. Reactants and products are each at their lowest found, and apart, from runs that aren't among those timed here. Atoms count as bonded within 1.22 times the sum of their covalent radii plus 0.1 Å, and hollows of different stacking aren't told apart.", "search": "The learned potential PET-MAD began 18 scans and 40 guesses with the bonds half made, and refined the lowest, which it also tried at 24 other places. Another learned potential climbed from 32 copies of the lowest tops. DFT tried 2 of the lowest paths, and a lower one may exist. Moves between sites and conformers are taken to be faster than the step. One calculator jumped between all these structures, which is the likely cause of any warning on its trajectory's energy.", "known_errors": ["Against 15 barriers of small molecules on Ru, Rh, Ir and NiAl, derived from measurements (three are those of functionals that match molecular beams, one of them RPBE), the mean absolute error was 0.41 eV (46% of the mean size) in rev-vdW-DF2, 0.50 (55%) in r²SCAN+rVV10, 0.35 (39%) in optB88-vdW and 0.16 (18%) in RPBE. On average rev-vdW-DF2 put the 7 from the gas 0.56 eV (77%) too low, the 5 splittings on the surface 0.29 eV (31%) too low and the 3 recombinations 0.28 eV (22%) too high. In rev-vdW-DF2, 29 differences between them of over 0.2 eV (0.87 on average) were 58% off, and 86% had the right sign. So rev-vdW-DF2 missed our pass mark (0.2 eV and 25%, with differences under 50% off and 85% right in sign). RPBE met it. Trends between faces are barely tested. No measured case had a halogen, a precursor or a large ligand, or was on Mo or a silicide.", "In all 26 whole reactions that were checked against tabulated enthalpies (of metal halides, carbonyls and RuO₄), all four methods put the way from the gaseous precursor to the film too far uphill, by a mean 1.6 to 1.9 eV a molecule (47% to 57% of the mean size). Their spread doesn't show this error, and how it's shared among the steps is unknown.", "A random 162 steps were searched again on PET-MAD alone, about three times as hard and from another seed. In rev-vdW-DF2 its top was over 0.1 eV lower (about 14% of a typical barrier) in 24, and that much higher in 11. Only 10 of the lower ones were converged saddles that lead to the products, and those were at most 0.5 eV lower.", "As a test of the program alone, VASP made r²SCAN+rVV10 single points on the same structures for 1099 steps of smaller fragments without spin. Its barriers differed from our DFT code's by a mean 0.004 eV (0.6% of their mean size), and by at most 0.03."], "outcome": "The top is a saddle that was converged on DFT's forces, with a negative curvature along its mode. DFT relaxations from its two sides gave the structures before and after it. Those could stop at 0.05 eV/Å, so either may be a shelf and no true minimum. The Al–H distance is already 2.04 Å in the minimum before this saddle, which is past what counts as a bond. DFT also followed that first stretch, and its top lies 0.21 eV lower in rev-vdW-DF2, though that is no converged saddle.", "top_above_the_reactants_eV": {"rev-vdW-DF2": 0.19, "r²SCAN+rVV10": 0.22, "optB88-vdW": 0.21, "RPBE": 0.19, "range": "0.03 eV, 15% of their mean size (0.03 eV without RPBE)"}, "reaction_energy_eV": {"rev-vdW-DF2": -0.43, "r²SCAN+rVV10": -0.54, "optB88-vdW": -0.3, "RPBE": -0.55, "range": "0.25 eV, 55% of their mean size (0.24 eV without RPBE)", "signs": "agree"}, "rates": {"about": "By transition-state theory, at kT/h over the highest in free energy of the top and the two sides, with no tunnelling, diffusion or count of equivalent paths. Where two fragments meet, a constant is per site, and is to be multiplied by both coverages. The adsorbate's atoms vibrate harmonically on a rigid slab, with imaginary modes and those under 50 cm⁻¹ raised to that, which understates the entropy of what is loosely bound.", "°C": [200, 300, 400], "forward": {"rev-vdW-DF2_zero_point_change_to_the_top_eV": -0.08, "rev-vdW-DF2_prefactor_over_the_top_at_300_°C_per_s": "9.9e+12", "log10_rate_constant_per_s": {"rev-vdW-DF2": [11.7, 12.0, 12.2], "r²SCAN+rVV10": [11.4, 11.7, 12.0], "optB88-vdW": [11.5, 11.8, 12.0], "RPBE": [11.7, 12.0, 12.2], "range": [0.3, 0.3, 0.2], "range_without_RPBE": [0.3, 0.3, 0.2]}}, "backward": {"rev-vdW-DF2_zero_point_change_to_the_top_eV": -0.04, "rev-vdW-DF2_prefactor_over_the_top_at_300_°C_per_s": "8.8e+11", "log10_rate_constant_per_s": {"rev-vdW-DF2": [5.7, 6.8, 7.6], "r²SCAN+rVV10": [4.3, 5.6, 6.5], "optB88-vdW": [6.8, 7.7, 8.4], "RPBE": [4.5, 5.8, 6.7], "range": [2.5, 2.1, 1.9], "range_without_RPBE": [2.5, 2.1, 1.9]}}}, "in_rev-vdW-DF2": {"apart": {"AlH3F*": "Al to 2 Al and 2 Ir; F to 1 Al; H to 1 Ir (×2)", "AlH2F*": "Al to 2 Al and 2 Ir; H to 1 Ir (×2)", "H*": "H to 1 Ir"}, "along_the_path": {"before": {"eV_against_the_top_on_the_structures_mesh": -0.21, "parting_Al1–H4_Å": 2.04, "bonded": "Al to 2 Al and 2 Ir; F to 1 Al; H to 1 Ir (×2)"}, "top": {"eV_against_the_top_on_the_structures_mesh": 0.0, "parting_Al1–H4_Å": 2.88, "bonded": "Al to 2 Al and 2 Ir; F to 1 Al; H to 1 Ir (×2)"}, "after": {"eV_against_the_top_on_the_structures_mesh": 0.0, "parting_Al1–H4_Å": 3.01, "bonded": "Al to 2 Al and 2 Ir; F to 1 Al; H to 1 Ir; H to 2 Ir"}}, "at_the_top": {"bonds_to_the_slab_Å": {"Al1–Ir(s)": [2.5, 2.61], "Al1–Al(s)": [2.75, 3.07], "F2–Al(s)": [1.91], "H3–Ir(s)": [1.64], "H4–Ir(s)": [1.73]}, "own_bonds_Å": {"Al1–F2": 1.82, "Al1–H5": 1.58}, "bader_charge_e": 0.11, "bader_charges_e": {"Al1": 2.19, "F2": -0.95, "H3": -0.25, "H4": -0.19, "H5": -0.69}, "work_function_eV": {"clean": 5.22, "with_it": 5.24}, "d_band_centre_of_the_bonded_atoms_when_clean_eV": -1.69, "largest_move_of_a_slab_atom_Å": 0.24, "wavenumbers_cm-1": "262i 149 159 195 263 291 327 372 486 514 579 732 1470 1912 1932", "structure_Å": "Al1 0.00 0.00 1.94; F2 1.44 -1.10 2.08; H3 -1.16 -1.62 1.52; H4 1.70 2.12 0.98; H5 -0.54 0.41 3.36; Al(s) -1.96 1.25 -0.07; Al(s) 1.68 -1.32 0.20; Ir(s) -1.08 -1.25 -0.08; Ir(s) 0.68 1.25 -0.11"}}, "doubts": ["Some of these results are doubtful; see the notes after them."], "notes_on_the_results": {"doubts": ["AlH2F* is 1.47 eV higher in rev-vdW-DF2 in the lowest pose found with no bond past the usual limit."]}, "run_times": ["a search for a fragment's poses with the learned potential PET-MAD (69 atoms): 143 s on 16 vCPUs (AMD EPYC).", "a search for a step's saddles with the learned potential PET-MAD (69 atoms): 787 s on 16 vCPUs (Intel Xeon).", "rev-vdW-DF2 search for a saddle and its ends in our DFT code, with the learned potential PET-MAD choosing the steps, 3 runs (69 atoms): 151 to 392 s each on 16 vCPUs (AMD EPYC, Intel Xeon).", "rev-vdW-DF2 relaxation of a slab in our DFT code (64 atoms): 18 s on 16 vCPUs (AMD EPYC).", "rev-vdW-DF2 single point on a slab in our DFT code, with a search for lower electronic states, 3 runs (64 to 69 atoms): 18 to 280 s each on 16 vCPUs (AMD EPYC, Intel Xeon).", "r²SCAN+rVV10 single point on a slab in our DFT code, with a search for lower electronic states, 2 runs (64 to 69 atoms): 67 to 78 s each on 16 vCPUs (AMD EPYC).", "optB88-vdW single point on a slab in our DFT code, with a search for lower electronic states, 2 runs (64 to 69 atoms): 24 to 34 s each on 16 vCPUs (AMD EPYC, Intel Xeon).", "RPBE single point on a slab in our DFT code, with a search for lower electronic states, 2 runs (64 to 69 atoms): 18 to 21 s each on 16 vCPUs (AMD EPYC).", "searches for saddles and their ends with a learned potential, and not DFT (69 atoms): 24 s on one shared H100.", "rev-vdW-DF2 force constants of an adsorbate by finite differences in our DFT code (69 atoms): 687 s on 16 vCPUs (AMD EPYC)."]}